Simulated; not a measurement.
{"formula": "Cu2MgI4", "space_group": "P-42m", "property": "orbital make-up of the electronic states", "method": {"name": "r²SCAN+rVV10, with Löwdin's projections of the states", "program": "our DFT code", "known_error": "In our tests on 61 crystals, our DFT code and VASP agreed within 0.05 eV on a centre and 1 point on a share nine times in ten, but another choice of orbitals often changes a share by 10 to 60% of itself, and typically moves a centre by 0.1 eV, or by 0.3 for an early metal's d and 0.7 for a metal's p."}, "notes": ["Our DFT code projects the states on free atoms' orbitals, made orthogonal by Löwdin's method, and our own script averages over energy, so counts and shares are approximate.", "A shell's centre is the mean energy of the middle 80% of its filled states, over all its element's atoms, and its marks are the means around their 10% and 90% points. Its count includes its share of the bonds, so a formally empty shell has one too.", "Energies are from the valence-band top, and states are counted down to −12 eV, or −17 for I 5p. A shell may have gaps between its marks, so its centre is a mean and needn't be a level. Weight in a distant band can pull a mark far out, and the centre too.", "The shares of the highest filled and the lowest empty state are means over any states that are degenerate with them. Those within 0.3 eV can differ, since a flatter band nearby can outweigh that state.", "These states are calculated without spin–orbit coupling, which would split I 5p.", "The remaining notes are on the crystal's structure and ground state.", "r²SCAN binds monovalent Cu in halides too weakly against divalent Cu and the metal, by 0.3 to 0.5 eV for each Cu atom in our tests against measurement. So it makes the real CuCl, CuBr and CuI unstable, and halides with less Cu too stable.", "r²SCAN+rVV10 puts Cu's and Ag's filled d levels too high, so such a compound's gap is typically 1 to 2 eV too narrow, and can close.", "With spin–orbit coupling a gap in r²SCAN+rVV10 is usually too narrow, so it needn't be nearer the real one than the gap without."], "caution": "Some of these results are doubtful; see the notes after them.", "structure": {"cell": {"a": 6.065, "c": 6.031}, "sites": [["Cu", "2e", 0.5, 0, 0], ["Mg", "1b", 0.5, 0.5, 0.5], ["I", "4n", 0.2364, 0.2364, 0.2457]], "relaxed_in": "r²SCAN+rVV10", "starting_structure": "a calculated one from the Alexandria database"}, "values": {"filled_shells": {"Cu 3d": {"electrons_per_atom": 9.9, "centre_eV": -1.19, "lower_mark_eV": -3.0, "upper_mark_eV": -0.4}, "I 5p": {"electrons_per_atom": 5.5, "centre_eV": -3.17, "lower_mark_eV": -4.7, "upper_mark_eV": -0.9}}, "shares_within_0.3_eV_of_the_valence_band_top_percent": {"Cu 3d": 60, "I 5p": 38, "the rest": 2}, "shares_within_0.3_eV_of_the_conduction_band_bottom_percent": {"I 5p": 10, "Cu 3d": 1, "the rest": 89}, "shares_of_the_highest_filled_state_percent": {"Cu 3d": 56, "I 5p": 43, "the rest": 1}, "shares_of_the_lowest_empty_state_percent": {"I 5p": 7, "Cu 3d": 1, "the rest": 93}}, "ground_state": {"method": "r²SCAN+rVV10", "program": "our DFT code", "energy_above_hull_meV_per_atom": 56, "magnetic_order": "none"}, "notes_on_the_results": {"notes": ["The rest of the states lies in shells that aren't named, such as most elements' outer s, or in no orbital, as between the atoms. At the conduction-band bottom it is so large that the named shells are a poor description. Most metals' empty p shells aren't projected on, so their neighbours' counts and shares take in part of that weight."]}, "run_times": {"this_property": ["Our DFT code, r²SCAN+rVV10 single point with density of states (7 atoms, 4×4×4 k-mesh, 9×9×9 k-mesh for the density of states): 21 s on 16 vCPUs (Intel Xeon)."]}}